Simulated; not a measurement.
{"formula": "FeBr3", "space_group": "P1", "property": "refractive index and optical absorption", "method": {"name": "r²SCAN+U+rVV10 by independent particles, moved to HSE06's gap, without excitons, local fields, phonons or spin–orbit coupling", "program": "dft", "known_error": "We have no test on magnets, and in our tests on 54 other crystals with direct gaps over 1.2 eV, it missed the refractive index measured below the gap by 3% on average."}, "notes": ["In a magnet one shift for all transitions is crude, and those within an ion's own shell, which colour many such crystals, are missing. Local fields would lower the index and the absorption most for light polarised perpendicular to its chains.", "The onsets share the error of HSE06's gap. In our tests on 44 magnetic insulators of 3d metals, HSE06 missed the measured gap, mostly an edge of absorption, by 0.7 eV on average, and was usually too wide.", "The remaining notes are on the crystal's structure and ground state.", "In our tests on five chlorides and bromides, the gap in r²SCAN with a U was up to 1.5 eV too narrow.", "r²SCAN+U+rVV10 can choose the wrong magnetic order, or give one to a crystal that really has none."], "caution": "The crystal's structure or ground state is in some doubt; see the notes after the results.", "values": {"refractive_index_at_long_wavelengths": 2.03, "electronic_permittivity": 4.12, "refractive_index_at_589_nm": 2.23, "refractive_index_at_589_nm_by_polarisation": {"along a": 2.07, "at 47° from c": 2.24, "at 34° from b": 2.37}, "birefringence_at_long_wavelengths": 0.19, "birefringence_at_589_nm": 0.307, "abbe_number": null, "onset_of_direct_absorption_at_1_per_μm_eV": 2.69, "onset_above_band_gap_eV": 0.03, "onset_of_direct_absorption_at_10_per_μm_eV": 2.81, "direct_absorption_at_589_nm_per_μm": 0, "efficiency_of_an_ideal_solar_cell_0.5_μm_thick_by_direct_absorption_percent": 9.1}, "structure": {"cell": {"a": 3.851, "b": 7.409, "c": 9.741, "alpha": 100.53, "beta": 101.71, "gamma": 104.62}, "sites": [["Fe", "1a", 0, 0, 0], ["Fe", "1a", 0.4744, 0.4041, 0.5431], ["Br", "1a", 0.2642, 0.0814, 0.4364], ["Br", "1a", 0.482, 0.5922, 0.3811], ["Br", "1a", 0.6506, 0.1977, 0.1061], ["Br", "1a", 1.0969, 0.4828, 0.7072], ["Br", "1a", 0.8912, 0.7111, 0.0615], ["Br", "1a", 0.8601, 0.9685, 0.7559]], "relaxed_in": "r²SCAN+U+rVV10 (U = 2.5 eV on Fe)", "starting_structure": "a guess, made by putting other elements into another crystal's structure, and relaxing or resizing it with learned potentials"}, "ground_state": {"method": "r²SCAN+U+rVV10", "program": "dft", "energy_above_hull_meV_per_atom": 85, "magnetic_order": "antiferromagnetic"}, "notes_on_the_results": {"notes": ["Every transition is moved up by 0.72 eV, which makes the least direct gap 2.66 eV, as in HSE06. That is also its band gap, to within 0.02 eV.", "The transition across r²SCAN+U+rVV10's least direct gap is weak: its Kane energy 2|p|²/m is 0.06 eV, as a mean over polarisations. That is summed over the 2 transitions within about 0.03 eV of the lowest. No transition at that point up to 3.0 eV higher has a mean Kane energy of 1 eV.", "The polarisations' onsets lie close together: their spread, from where one reaches 1 per μm to where all do, is 0.07 eV.", "Up to 10 eV, the mean ε₂, smoothed by 0.1 eV, has peaks of 5.5 at 3.2 eV, 2.4 at 5.1 eV, 2.0 at 6.4 eV and 3.8 at 9.1 eV.", "The mean index rises by 0.2954 from 656 to 486 nm, for an Abbe number of 4.2, which doesn't count, since the crystal absorbs at or near those wavelengths.", "Sunlight (AM1.5G) offers 4.5 mA/cm² above the band gap of 2.65 eV, of which a film 500 nm thick on a mirror, with no reflection at its front, absorbs 4.2. With only the radiative loss of a perfect absorber with that gap, a film's efficiency would be 9.1%.", "The remaining notes are on the crystal's structure and ground state.", "The crystal's relaxation moved far from the starting structure.", "The crystal's structure is within 0.1 Å of space group Cm.", "The crystal lies 85 meV per atom above another structure of this formula, one from the Materials Project in space group R-3."]}, "run_times": {"this_property": ["HSE06 single point with band energies (16 atoms, 18 k-points, bands at 8 k-points, spin-polarised): 73 s on 32 vCPUs (Intel Xeon).", "r²SCAN+U+rVV10 single point with independent-particle optics (16 atoms, 80 k-points, 183 bands, k·p interpolation between the k-points, spin-polarised): 4.2 min on 16 vCPUs (Intel Xeon).", "r²SCAN+U+rVV10 single point with independent-particle optics (16 atoms, 80 k-points, 1 k-point for the optics, 52 empty bands, spin-polarised): 96 s on 16 vCPUs (Intel Xeon).", "Together these used 2.2 vCPU-hours."]}}